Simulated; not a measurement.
{"formula": "CrMn3As4", "space_group": "P2/m", "property": "band gap", "method": {"name": "HSE06, without phonons or spin–orbit coupling", "program": "dft", "known_error": "In our tests HSE06 closed several narrow gaps, of up to 0.3 eV, and an optical one of 0.75 eV. A zero can also be false where the real crystal has a lower symmetry."}, "notes": ["The run keeps the crystal's symmetry, so it could miss a gap that needs orbitals or charges to order.", "The remaining notes are on the crystal's structure and ground state.", "r²SCAN puts the magnetic metals Cr, Fe and Co too low in energy beside many of their compounds, so one that has been made can seem unstable, most of all where that element is among its competing phases.", "r²SCAN can give a metal moments that are too large, or that the real one lacks, and can choose the wrong order.", "r²SCAN's large moments on Mn made several metals' volumes over 5% too large in our tests."], "structure": {"cell": {"a": 5.807, "b": 3.726, "c": 6.43, "beta": 90.12}, "sites": [["Cr", "1a", 0, 0, 0], ["Mn", "1d", 0.5, 0, 0], ["Mn", "1f", 0, 0.5, 0.5], ["Mn", "1h", 0.5, 0.5, 0.5], ["As", "2m", 0.2449, 0, 0.667], ["As", "2n", 0.2483, 0.5, 0.1655]], "relaxed_in": "r²SCAN", "starting_structure": "a calculated one from the Open Quantum Materials Database"}, "values": {"band_gap_eV": 0.0}, "ground_state": {"method": "r²SCAN", "program": "dft", "energy_above_hull_meV_per_atom": 6, "band_gap_eV": 0.0, "magnetic_order": "ferromagnetic"}, "notes_on_the_results": {"notes": ["Neither spin has a gap at the Fermi level in HSE06.", "The remaining notes are on the crystal's structure and ground state.", "The crystal's relaxation began in space group Pm with 8 atoms in the primitive cell, and ended within 0.03 Å of the higher symmetry of space group P2/m."]}, "run_times": {"this_property": ["HSE06 single point with band energies (8 atoms, 120 k-points, bands at 13 k-points, spin-polarised): 70 s on 16 vCPUs (AMD EPYC).", "HSE06 single point (8 atoms, 120 k-points, spin-polarised): 46 s on 16 vCPUs (AMD EPYC).", "Together these used 31 vCPU-minutes."]}}